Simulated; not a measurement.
{"formula": "MgWF6", "space_group": "R-3", "property": "orbital make-up of the electronic states", "method": {"name": "r²SCAN+U (U = 3 eV on W), with Löwdin's projections of the states", "program": "our DFT code", "known_error": "In our tests on eleven compounds of Cr to Ni, VASP's U, which acts on other orbitals than our DFT code's, gave the d states 1 to 9 points more of the valence edge, in one made the lowest empty state another band's, and moved the d states' centre up by up to 0.4 eV and the anion's p down by up to 0.6 in the five where those were compared, while another choice of orbitals often changes a share by 10 to 60% of itself."}, "notes": ["Our DFT code projects the states on free atoms' orbitals, made orthogonal by Löwdin's method, and our own script averages over energy, so counts and shares are approximate.", "A shell's centre is the mean energy of the middle 80% of its filled states, over all its element's atoms, and its marks are the means around their 10% and 90% points. Its count includes its share of the bonds, so a formally empty shell has one too.", "What a shell has below the lowest energy that is counted, as in the 2s bands of N, O and F, is left out, so its count can be short.", "Energies are from the valence-band top, and states are counted down to −12 eV. A shell may have gaps between its marks, so its centre is a mean and needn't be a level. Weight in a distant band can pull a mark far out, and the centre too.", "The U lowers the filled states of the shell that it acts on and raises the empty ones, so these figures depend on its size.", "The shares of the highest filled and the lowest empty state are means over any states that are degenerate with them. Those within 0.3 eV can differ, since a flatter band nearby can outweigh that state.", "The rest of the states lies in shells that aren't named, such as most elements' outer s, or in no orbital, as between the atoms. Most metals' empty p shells aren't projected on, so their neighbours' counts and shares take in part of that weight.", "These states are calculated without spin–orbit coupling, which would split W 5d.", "The remaining notes are on the crystal's structure and ground state.", "The gap in r²SCAN+U may be too narrow, but a U on Mo or W can also open a gap in a crystal that is really a metal.", "The magnetic orders were compared without spin–orbit coupling, which is strong on W, and can change which is lowest.", "r²SCAN+U can choose the wrong magnetic order, or give one to a crystal that really has none."], "caution": "The crystal's structure or ground state is in some doubt; see the notes after the results.", "structure": {"cell": {"a": 5.142, "c": 14.021}, "sites": [["Mg", "3a", 0, 0, 0], ["W", "3b", 0, 0, 0.5], ["F", "18f", 0.003, 0.3874, 0.2512]], "relaxed_in": "r²SCAN+U (U = 3 eV on W)", "starting_structure": "a calculated one from the Materials Project"}, "values": {"filled_shells": {"W 5d": {"electrons_per_atom": 3.3, "centre_eV": -3.95, "lower_mark_eV": -7.2, "upper_mark_eV": -0.1}, "F 2p": {"electrons_per_atom": 5.7, "centre_eV": -5.1, "lower_mark_eV": -7.0, "upper_mark_eV": -4.0}}, "shares_within_0.3_eV_of_the_valence_band_top_percent": {"W 5d": 65, "F 2p": 33, "the rest": 2}, "shares_within_0.3_eV_of_the_conduction_band_bottom_percent": {"W 5d": 78, "F 2p": 18, "the rest": 4}, "shares_of_the_highest_filled_state_percent": {"W 5d": 64, "F 2p": 34, "the rest": 2}, "shares_of_the_lowest_empty_state_percent": {"W 5d": 77, "F 2p": 17, "the rest": 6}, "other_spins_edge_below_the_valence_band_top_eV": 3.78, "other_spins_edge_above_the_conduction_band_bottom_eV": 1.04, "top_and_bottom_have_opposite_spins": false}, "ground_state": {"method": "r²SCAN+U", "program": "our DFT code", "energy_above_hull_meV_per_atom": 0, "magnetic_order": "ferromagnetic", "kind_of_order_is_decided_in_this_method": false}, "notes_on_the_results": {"notes": ["The remaining notes are on the crystal's structure and ground state.", "The magnetic order is undecided, since the lowest states are too close to rank with confidence.", "The electrons with a U may settle in several states, and this is the lowest that a search found in this cell."]}, "run_times": {"this_property": ["Our DFT code, r²SCAN+U single point with density of states (8 atoms, 6×6×6 k-mesh, 13×13×13 k-mesh for the density of states, spin-polarised): 20 s on 16 vCPUs (AMD EPYC)."]}}